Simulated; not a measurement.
{"formula": "SrSeO4", "space_group": "P2_1/c", "property": "relaxed structure and ground state", "method": {"name": "BEEF-vdW", "program": "VASP 6.6.1", "in_general": "The crystal is relaxed with density functional theory in VASP, a plane-wave PAW code, using BEEF-vdW, a nonlocal van der Waals functional that was trained on molecules, solids and surfaces, with spin. DFT starts from a learned potential's guess (PET-MAD or PET-OMat) where that lies near the starting structure, and from the starting structure too where the guess goes far. A few collinear magnetic orders are tried wherever a moment survives, and the relaxation keeps the starting symmetry unless such an order lowers it. All this is at 0 K, for perfectly ordered crystals, without zero-point energy, spin–orbit coupling or a Hubbard U. VASP gives the energies, forces and stresses, and our own optimiser moves the atoms and the cell, with the stress corrected for the finite cutoff."}, "values": {"volume_Å3_per_atom": 15.61, "density_g_per_cm3": 4.09, "formation_energy_eV_per_atom": -1.705, "band_gap_eV": 3.69, "least_direct_gap_eV": 3.69, "magnetic_order": "none"}, "structure": {"cell": {"a": 7.023, "b": 7.53, "c": 8.83, "beta": 126.66}, "sites": [["Sr", "4e", 0.1865, 0.1552, 0.2819], ["Se", "4e", 0.3068, 0.6626, 0.1941], ["O", "4e", 0.1184, 0.6643, 0.6137], ["O", "4e", 0.1862, 0.5062, 0.2469], ["O", "4e", 0.3329, 0.6044, 0.0246], ["O", "4e", 0.4156, 0.2116, 0.1244]], "relaxed_in": "BEEF-vdW", "starting_structure": "a measured one from the Crystallography Open Database", "before_relaxation": {"space_group": "P2_1/c", "cell": {"a": 6.874, "b": 7.34, "c": 8.656, "beta": 127.08}, "sites": [["Sr", "4e", 0.1779, 0.1577, 0.2792], ["Se", "4e", 0.3078, 0.6651, 0.1936], ["O", "4e", 0.1158, 0.6625, 0.6154], ["O", "4e", 0.1932, 0.5052, 0.2484], ["O", "4e", 0.3257, 0.6094, 0.0192], ["O", "4e", 0.412, 0.2167, 0.1248]]}}, "measured": ["Measured at an unlisted temperature: a = 6.874 Å, b = 7.340 Å, c = 8.656 Å and β = 127.08° (Effenberger and Pertlik, Zeitschrift für Kristallographie, 1986; COD 9014342). The relaxed volume is 7.5% larger. In the measured cell, the relaxed fractional coordinates put every atom within 0.06 Å of its measured place."], "notes_on_the_results": {"notes": ["Relaxed SrSeO₄: space group P2_1/c, 24 atoms in the primitive cell, 15.61 Å³ per atom, 4.09 g/cm³", "Neighbours: Sr has 9 O at 2.62 to 3.10 Å [1 more O at 3.48 Å]. Se has 4 O (3 at 1.67 and 1 at 1.68 Å) [SeO₄ tetrahedron, angles 103 to 114°]. O1 has 1 Se at 1.68 Å and 3 Sr (1 at 2.72, 1 at 2.80 and 1 at 3.10 Å). O2 has 1 Se at 1.67 Å and 2 Sr at 2.66 and 2.72 Å. O3 has 1 Se at 1.67 Å and 2 Sr at 2.62 and 2.75 Å. O4 has 1 Se at 1.67 Å and 2 Sr at 2.63 and 2.72 Å. The shortest Sr–Se distance is 3.44 Å.", "Formation energy: −1.705 eV per atom, from fcc Sr (space group Fm-3m), trigonal Se (space group P3_121) and O₂ molecules.", "Magnetism: no moments survive from a start with parallel spins.", "Band gap (BEEF-vdW): 3.69 eV, direct, at Γ."]}, "run_times": {"this_calculation": ["The learned potential PET-MAD, first guess at the structure, which DFT may not use (24 atoms): 9 s on 4 vCPUs (Intel Xeon).", "VASP, BEEF-vdW single point, 2 runs (24 atoms): 2.0 min (16 k-points, spin-polarised, light settings) and 2.4 min (60 k-points) on 32 vCPUs (AMD EPYC).", "The learned potential PET-OMat, finite-difference Hessian to precondition DFT's relaxation (24 atoms): 18 s on 4 vCPUs (AMD EPYC).", "VASP, BEEF-vdW relaxation (24 atoms, 16 k-points, 3 steps): 2.8 min on 32 vCPUs (AMD EPYC).", "VASP, BEEF-vdW single point with band energies (24 atoms, 30 k-points, bands at 82 k-points): 4.2 min on 32 vCPUs (AMD EPYC).", "Together these used 6.1 vCPU-hours."]}}